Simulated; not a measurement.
{"formula": "Nb3BrCl7", "space_group": "Cm", "property": "relaxed structure and formation energy", "method": {"name": "r²SCAN+rVV10", "program": "dft", "known_error": "On layered crystals in our tests, it missed measured formation enthalpies by 0.08 eV per atom and volumes by 1.9% on average. Its competing phases and elements may have used any of our builds. Put on one zero, their energies agreed within 0.13 meV per atom in nine of ten, but about one magnetic run in fifty ended in another state."}, "notes": ["The hull is built from a list of measured and predicted phases of these elements, in the same method. Most of those were relaxed by a learned potential and then loosely by DFT, which in a few left the potential's cell as it was.", "In our tests the cohesive energies of 22 transition metals missed by 0.4 eV per atom on average, and a compound carries its elements' errors in proportion.", "A label such as Nb1 counts that element's sites, in the structure's order.", "The formation energy is relative to bcc Nb, solid Br₂ and Cl₂ molecules.", "Our list of phases has no other structure of this formula, so none was compared.", "r²SCAN+rVV10 can choose the wrong magnetic order, or give one to a crystal that really has none."], "caution": "Some of these results are doubtful; see the notes after them.", "values": {"formation_energy_eV_per_atom": -1.582, "energy_above_hull_meV_per_atom": 6, "cohesive_energy_eV_per_atom": 4.4, "band_gap_eV": 0.38, "gap_is_direct": false, "least_direct_gap_eV": 0.81, "density_g_per_cm3": 4.0, "volume_Å3_per_atom": 22.91, "magnetic_order": "ferromagnetic", "kind_of_order_is_decided_in_this_method": false, "net_moment_μB_per_formula_unit": 1.0, "dimensions_of_bonding": 2, "is_polar": true, "nearest_neighbours_Å": {"Nb–Cl": 2.43, "Nb–Br": 2.57}, "neighbours": {"Nb1 and Nb2": "5 Cl at 2.43 to 2.66 Å, 1 Br at 2.57 Å and 2 Nb at 2.81 Å [NbCl₅Br octahedron, angles 80 to 111°]", "Br": "3 Nb at 2.57 Å", "Cl1 and Cl4": "2 Nb at 2.43 to 2.44 Å (70 to 71° apart)", "Cl2 and Cl5": "2 Nb at 2.53 Å (103° apart)", "Cl3": "3 Nb (1 at 2.65 and 2 at 2.66 Å)"}, "lowest_mixture_of_other_formulas": [{"formula": "Nb3Cl8", "space_group": "P-3m1", "share_of_atoms": 0.875, "formation_energy_eV_per_atom": -1.655, "structure_is_from": "the Materials Project"}, {"formula": "Nb3Br8", "space_group": "R-3m", "share_of_atoms": 0.125, "formation_energy_eV_per_atom": -1.123, "structure_is_from": "the Materials Project"}], "energy_above_that_mixture_meV_per_atom": 6}, "structure": {"cell": {"a": 11.736, "b": 6.776, "c": 8.5, "beta": 131.79}, "sites": [["Nb", "2a", 0, 0, 0], ["Nb", "4b", 0.2089, 0.2073, 0.0024], ["Br", "2a", -0.0115, 0, 0.6874], ["Cl", "2a", 0.4291, 0, 0.2628], ["Cl", "2a", 0.5364, 0, 0.7922], ["Cl", "2a", 0.9095, 0, 0.2148], ["Cl", "4b", 0.1796, 0.2468, 0.2588], ["Cl", "4b", 0.2872, 0.2478, 0.7893]], "relaxed_in": "r²SCAN+rVV10", "before_relaxation": {"source": "a calculated one from the Alexandria database", "space_group": "Cm", "cell": {"a": 11.897, "b": 6.868, "c": 9.342, "beta": 129.34}, "sites": [["Nb", "2a", 0, 0, 0], ["Nb", "4b", 0.2079, 0.2078, 0.0001], ["Br", "2a", 0.0002, 0, 0.7219], ["Cl", "2a", 0.4152, 0, 0.2287], ["Cl", "2a", 0.5463, 0, 0.8157], ["Cl", "2a", 0.8991, 0, 0.1886], ["Cl", "4b", 0.1707, 0.2446, 0.2285], ["Cl", "4b", 0.2969, 0.2493, 0.8154]]}}, "notes_on_the_results": {"notes": ["DFT reaches this structure both by itself and after a learned potential has taken the relaxation's first steps. No distortion of lower symmetry was looked for, except any that an order of spins or orbitals brings, so the crystal may be unstable against one.", "Another state ties with parallel spins, which are shown by convention.", "Through its 1 Br and 5 Cl, each Nb shares edges with 4 Nb.", "The strongest bonds, judged by their lengths, form layers, and the shortest contact between those is Br–Cl at 3.43 Å.", "The magnetic order is undecided, since the lowest states are too close to rank with confidence.", "The gap depends on the order: in r²SCAN+rVV10 and on the same k-points, another state, with opposed spins and no net moment, has a gap that is 0.12 eV wider.", "The band gap runs from the top of the valence bands at the zone-boundary point k = (0, 0, 0.5) in the majority spin to the bottom of the conduction bands at the zone-boundary point k = (1, 0, −0.5) in the other. The least direct gap within one spin lies at the zone-boundary point k = (0, 0, 0.5). Here k is in the reciprocal axes of the conventional cell.", "In r²SCAN+rVV10, a gap as narrow as this crystal's is often half the real one, or less."]}, "run_times": {"relaxation_and_ground_state": ["The learned potential PET-MAD, first guess at the structure, which DFT may not use (11 atoms): 16 s on 4 vCPUs (AMD EPYC).", "r²SCAN+rVV10 single point, 3 runs (11 atoms, spin-polarised): from 14 s (32 k-points) to 27 s (192 k-points) on 4 vCPUs, summing to 59 s.", "r²SCAN+rVV10 single point (11 atoms, 6×6×6 k-mesh, spin-polarised): 37 s on 16 vCPUs (Intel Xeon).", "r²SCAN+rVV10 relaxation, 2 runs (11 atoms, spin-polarised): 13 s (180 k-points, 2 steps) and 15 s (84 k-points, 7 steps) on 16 vCPUs (AMD EPYC).", "r²SCAN+rVV10 relaxation, 2 runs (11 atoms, spin-polarised): 18 s (45 k-points, 2 steps) and 58 s (36 k-points, 6 steps) on 4 vCPUs (Intel Xeon).", "r²SCAN+rVV10 relaxation (11 atoms, 192 k-points, spin-polarised, 2 steps): 3 s on one H100 GPU.", "r²SCAN+rVV10 single point (11 atoms, 84 k-points, light settings): 12 s on 4 vCPUs (AMD EPYC).", "r²SCAN+rVV10 single point, 21 runs (spin-polarised, light settings): from 6 s (11 atoms, 96 k-points) to 17 s (22 atoms, 60 k-points) on 16 vCPUs (AMD EPYC), summing to 4.0 min.", "r²SCAN+rVV10 relaxation, 2 runs (22 atoms, 96 k-points, spin-polarised, 2 steps): 21 to 27 s each on 16 vCPUs (AMD EPYC).", "r²SCAN+rVV10 single point with band energies, 2 runs (11 atoms, 192 k-points, spin-polarised): 3 s (bands at 33 k-points) and 4 s (bands at 149 k-points) on one H100 GPU.", "r²SCAN+rVV10 single point with band energies (11 atoms, 192 k-points, bands at 33 k-points, spin-polarised): 49 s on 4 vCPUs (Intel Xeon 6975P-C).", "Together these used 1.8 vCPU-hours and 11 s of an H100."]}}